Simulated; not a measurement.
{"formula": "Mn4Rh4Pt5", "space_group": "I4/m", "property": "Bader charges", "method": {"name": "r²SCAN, with Bader's analysis of the density", "program": "our DFT code", "known_error": "In our tests on over 100 crystals, our DFT code's and VASP's mean charges of an element differed by 0.01 e in the median, and by about 0.3 e at most, in perchlorates, where our DFT code's match a calculation with all the electrons."}, "notes": ["Sites are numbered by element in the order of the structure's list, and are given only where an element's atoms differ by 0.05 e or more.", "A Bader charge is not an oxidation state: in a salt it's usually smaller, and in an alloy it also counts how the atoms share the space.", "Our own script averages the atoms' charges, and gives any maximum of the density on a bond between two like atoms of a non-metal or metalloid to those atoms.", "Electrons between the atoms, as in an electride, count as an atom's unless the density has a maximum there.", "The values leave out spin–orbit coupling.", "The remaining notes are on the crystal's structure and ground state.", "r²SCAN can give a metal moments that are too large, or that the real one lacks, and can choose the wrong order."], "values": {"mean_charges_e": {"Mn": 0.95, "Rh": -0.21, "Pt": -0.59}, "charges_of_unlike_sites_e": {"Pt1": -0.43, "Pt2": -0.63}, "mean_basin_volumes_Å3": {"Mn": 10.1, "Rh": 15.1, "Pt": 17.3}}, "structure": {"cell": {"a": 9.834, "c": 3.877}, "sites": [["Mn", "8h", 0.15, 0.232, 0], ["Rh", "8h", 0.0763, 0.6132, 0], ["Pt", "2a", 0, 0, 0], ["Pt", "8h", 0.304, 0.4559, 0]], "relaxed_in": "r²SCAN", "starting_structure": "a calculated one from the Alexandria database"}, "ground_state": {"method": "r²SCAN", "program": "our DFT code", "energy_above_hull_meV_per_atom": 69, "magnetic_order": "antiferromagnetic"}, "run_times": {"this_property": ["Our DFT code, r²SCAN single point with Bader charges (26 atoms, 252 k-points, spin-polarised): 81 s on 16 vCPUs (Intel Xeon)."]}}